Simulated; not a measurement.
{"formula": "YPd5P", "space_group": "P4/mmm", "property": "band gap", "method": {"name": "HSE06, without phonons or spin–orbit coupling", "program": "dft", "known_error": "In our tests HSE06 closed several narrow gaps, of up to 0.3 eV, and an optical one of 0.75 eV. A zero can also be false where the real crystal has a lower symmetry."}, "values": {"band_gap_eV": 0.0}, "structure": {"cell": {"a": 4.014, "c": 7.053}, "sites": [["Y", "1a", 0, 0, 0], ["Pd", "1c", 0.5, 0.5, 0], ["Pd", "4i", 0, 0.5, 0.3017], ["P", "1d", 0.5, 0.5, 0.5]], "relaxed_in": "r²SCAN", "starting_structure": "a calculated one from the Alexandria database"}, "ground_state": {"method": "r²SCAN", "program": "dft", "energy_above_hull_meV_per_atom": 11, "band_gap_eV": 0.0, "magnetic_order": "none"}, "run_times": {"this_property": ["HSE06 single point with band energies (7 atoms, 128 k-points, bands at 4 k-points): 58 s on 16 vCPUs (AMD EPYC)."]}}